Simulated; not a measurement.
{"formula": "In2SeS2", "space_group": "I4_1md", "property": "vacancy", "of": {"defect": "S vacancy", "charge": 0}, "method": {"name": "r²SCAN+rVV10 supercell, relaxed in a fixed cell", "program": "dft", "known_error": "In 25 pure metals the vacancy's energy was 0.3 eV from the measured one on average and up to 1.1 eV off, and five vacancies other than O's in compounds with a gap were 0.2 to 1.1 eV too low; no alloy or metallic compound was checked, and of magnetic compounds only two oxides, whose O vacancies were 0.3 and 0.9 eV too high."}, "notes": ["It is in a supercell of 60 atoms that repeats every 12.9 Å.", "In the compound the chemical potential of S is at most its element's, and wherever it is lower, the vacancy costs less by as much.", "Only the neutral defect was calculated, though in a crystal with a gap a charged one may cost less.", "The remaining notes are on the crystal's structure and ground state.", "The gap in r²SCAN+rVV10 is typically 20 to 30% too narrow, by our tests."], "values": {"formation_energy_with_its_atom_put_in_its_element_eV": 1.96, "the_same_with_no_atom_moved_eV": 2.98, "element_as": "orthorhombic S₈ (space group Fddd)", "change_of_net_moment_muB": 0.0}, "structure": {"cell": {"a": 7.324, "c": 11.245}, "sites": [["In", "8b", 0, 0.234, 0], ["Se", "4a", 0, 0, 0.6066], ["S", "8b", 0, 0.2499, 0.2194]], "relaxed_in": "r²SCAN+rVV10", "starting_structure": "a calculated one, made by putting other elements into a structure from the Materials Project or the Crystallography Open Database and relaxing it with the learned potential PET-OMat"}, "ground_state": {"method": "r²SCAN+rVV10", "program": "dft", "energy_above_hull_meV_per_atom": 70, "magnetic_order": "none"}, "notes_on_the_results": {"notes": ["Relaxing moves the nearest atoms: 3 In by between 0.58 Å inwards and 1.31 Å outwards. The distances that shorten by 0.4 Å or more, to under 3.6 Å, are 1 In–In from 3.83 to 2.83 Å, 1 In–Se from 4.32 to 2.86 Å and 1 In–In from 3.83 to 3.41 Å.", "The crystal's gap in r²SCAN+rVV10 is 2.11 eV, and the vacancy leaves no level deep in it, and no free electrons or holes. Its filled levels lie up to about 0.2 eV above the valence band, so any electrons that it frees lie there or lower.", "A learned potential (PET-OMat) gave DFT its first guess. It also pushed the atoms around this vacancy to look for other minima, and the lowest that it reached in that way led DFT to the same energy as another starting structure. From the undistorted crystal, DFT reached the same energy."]}, "run_times": {"this_property": ["The learned potential PET-OMat, relaxations of a supercell with a vacancy (59 atoms, 1 defect position): 80 s on 16 vCPUs (AMD EPYC).", "r²SCAN+rVV10 relaxation in a fixed cell, 4 runs (8 k-points): from 61 s (60 atoms, 6 steps) to 1.9 min (59 atoms, 15 steps) on 16 vCPUs (AMD EPYC), summing to 5.1 min.", "r²SCAN+rVV10 single point, 8 runs (59 atoms): from 32 s (8 k-points) to 63 s (8 k-points, spin-polarised) on 16 vCPUs (AMD EPYC), summing to 6.8 min.", "r²SCAN+rVV10 single point, 2 runs (10 atoms): 17 s (48 k-points) and 18 s (72 k-points) on 4 vCPUs (AMD EPYC).", "Together these used 3.6 vCPU-hours.", "Its runs, timed or not, include those on the perfect crystal, but not any shared ones behind its element's energy."]}}